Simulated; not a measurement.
{"material": "Pm-3m SmRh(110) on Fd-3m Fe₃O₄(110)", "family": "joints between two conductors", "design": {"substrate": "Fe3O4", "film": "SmRh", "fit": 1}, "method": "One abrupt interface between two stoichiometric slabs in vacuum, at 0 K, with the film strained to the substrate. Indices are on the axes of each space group's standard setting. Each crystal was relaxed beforehand in r²SCAN+rVV10 in VASP. The learned potential PET-MAD ranked its faces and endings, and with D3 chose the arrangement, and but for magnetic metals and some other magnets set the film's thinning and inner displacements and each slab's far face, which DFT holds as they are. r²SCAN+rVV10 in our DFT code (PAW, 480 eV, dipole correction) relaxed up to 6 Å on each side of the interface, and the same atoms of each slab alone, for up to three pairs of endings. The values are those of the pair with the highest work of separation less the cost of its two cuts, which is the potential's less what the bare slabs gain in DFT.", "check_against_measurements": {"summary": "The works were compared with published values for 30 pairs. The 6 pairs of solid elements, whose values rest on estimated surface energies, were 0.27 J/m² off (root mean square), but the 24 of a metal on a carbide, nitride or boride, mostly measured as liquid drops and then raised by 28% (the median by which the solid metals' calculated surface energies exceed their liquids' measured surface tensions), were 1.3 J/m² too high on average, and their differences hardly beat predicting none (1.15 against 1.26 J/m²). The work functions of 41 faces, nearly all of elements, were 0.31 eV off, and 0.11 eV too low on average. Works between other compounds, and the distance, are unchecked. About a fifth of the library was added after this comparison: most of its magnets, ordered alloys and semimetals, every crystal of over 24 atoms, and those with Pr, Nd or a noble gas.", "properties": {"work of separation": {"bar": "missed, with an error in a change of 1.18 J/m², against a bar of 0.45 and 1.44 for predicting no change", "least_change_taken_as_resolved": "1.45 J/m²"}, "contact potential": {"bar": "missed, with an error in a change of 0.41 eV, against a bar of 0.30 and 0.82 for predicting no change", "least_change_taken_as_resolved": "0.45 eV"}}}, "warnings": ["r²SCAN often makes a magnetic metal's moments too large, as it may Fe₃O₄'s.", "The 4f electrons of Sm are held in the core, as for a trivalent atom, by pslibrary's PAW files with an added f projector that was set by agreement with VASP.", "Nothing tests how far the two crystals would react in time, or whether this interface could be grown. Other faces, endings or oxygen contents can give very different values."], "caution": "Some of these results are doubtful; see the notes after them.", "substrate": {"formula": "Fe3O4", "space_group": "Fd-3m", "lattice_lengths_A": [8.33, 8.33, 8.33], "face": "(110)", "cells_in_the_ending": 1, "outer_planes_before_relaxing": "Fe₂O₄, Fe₄O₄ at 1.5 Å, Fe₂O₄ at 3.0 Å", "on_the_relaxed_bare_face": "each element's outermost atom lies at a depth of 0.0 Å for O and 0.2 Å for Fe", "bare_work_function_eV": 5.16}, "film": {"formula": "SmRh", "space_group": "Pm-3m", "lattice_lengths_A": [3.468, 3.468, 3.468], "face": "(110)", "cells_in_the_ending": 1, "outer_planes_before_relaxing": "SmRh, SmRh at 2.5 Å", "on_the_relaxed_bare_face": "each element's outermost atom lies at a depth of 0.0 Å for Sm and 0.3 Å for Rh", "note": "The lattice lengths are the unstrained crystal's, and the bare levels the strained film's.", "bare_work_function_eV": 3.48}, "fit": "3 cells of SmRh(110) on 1 of Fe₃O₄(110), with [1-11] along [1-10], in 49.1 Å² and 86 atoms; the film is strained by −1.9% and −1.9% in the plane and +2.1% along its normal", "values": {"work_of_separation_J_per_m2": 2.79, "shortest_distance_across_A": 2.26, "contact_potential_eV": -1.69}, "standard_errors": {"work_of_separation_J_per_m2": 0.15, "contact_potential_eV": 0.35, "shortest_distance_across_A": 0.01}, "definitions": {"work_of_separation_J_per_m2": "The energy to part the interface into two relaxed slabs, with the film still strained.", "shortest_distance_across_A": "The shortest distance between an atom of the substrate and one of the film.", "contact_potential_eV": "The film's work function less the substrate's, on the bare faces that join.", "standard_errors": "Rough allowances for tied endings, a field in a slab, charge in r²SCAN's bands or a semimetal's gap on the k-mesh. They aren't statistical, and leave out the method's own error."}, "search": ["the learned potential PET-MAD, with D3's dispersion, relaxed 30 placings of 3 pairs of endings, and has a work of separation of 3.24 J/m² for this one", "Fe₃O₄ ends, before relaxing and in one cell of its face, in Fe₂O₄, Fe₄O₄ at 1.5 Å, Fe₂O₄ at 3.0 Å", "SmRh ends, before relaxing and in one cell of its face, in SmRh, SmRh at 2.5 Å", "the potential has no spin, and was given V in place of Fe and Y in place of Sm", "in the search, magnetic Fe₃O₄ kept its bulk's structure throughout"], "other_endings": ["in the same DFT with Fe₃O₄ ending in Fe₄O₄, Fe₂O₄ at 1.5 Å, Fe₄O₄ at 2.9 Å, which ranks 0.47 J/m² behind: contact potential −0.98 eV and work of separation 2.50 J/m², with a bare work function of 4.46 eV for Fe₃O₄ and Rh–O nearest across (its joined cell's furthest atom, of O, moved 0.88 Å)", "in the same DFT with Fe₃O₄ ending in FeO₂, Fe₄O₄ at 1.5 Å, Fe₂O₄ at 3.0 Å (the cut goes through a plane of Fe₂O₄, and leaves it partly filled, with FeO₂), which ranks 0.60 J/m² behind: contact potential −1.49 eV and work of separation 2.27 J/m², with a bare work function of 4.96 eV for Fe₃O₄ and Rh–O nearest across (its joined cell's furthest atom, of Sm, moved 0.49 Å)", "another pair of endings ties with the first, in this ranking or in the potential's alone, so its values could have come first"], "bonding": "shortest distance across 2.26 Å (Sm–O, the film's atom first); contacts within 1.17 times their covalent radii and 0.7 Å of both atoms' shortest: Sm–O 12.2 per nm² at 2.26–2.47 Å, Rh–O 4.1 per nm² at 2.27 Å, Rh–Fe 6.1 per nm² at 2.45–2.68 Å", "magnetism": ["bulk Fe₃O₄ is ferrimagnetic, with 3.8 µB on Fe (opposed) and 3.8 µB on Fe and 4.0 µB for each formula unit, which came lowest from 7 collinear starts in VASP's r²SCAN before it was relaxed, by 116 meV for each magnetic atom; longer and non-collinear orders weren't tried, and the real crystal's may differ", "in our DFT code's spheres, which differ from VASP's, its magnetic atoms nearest the interface have 3.0 to 3.3 µB on Fe, against 3.3 µB on Fe at the bare face; inside the slab they have 3.6 µB on Fe", "with spins started as in the bulk, the joined cell has 32.7 µB, and its parts 35.2"], "moments_of_the_structures_atoms_bohr_magnetons": [-3.2, -3.2, 3.3, 3.3, 0.05, 0.05, 0.05, 0.05, 0.09, 0.09, 3.77, 3.77, 0.16, 0.16, -3.53, -3.53, 3.66, 3.66, 0.08, 0.08, 0.08, 0.08, 0.07, 0.08, 3.62, 3.58, 0.07, 0.07, -3.54, -3.51, 3.63, 3.61, 0.07, 0.05, 0.06, 0.04, 0.06, 0.05, 3.42, 3.57, 0.08, 0.06, -3.47, -3.45, 3.48, 3.43, 0.03, 0.05, 0.02, 0.07, 0.17, 0.15, 3.3, 3.05, -0.09, -0.03, 0.01, 0.01, -0.0, 0.01, 0.0, 0.01, 0.01, 0.02, -0.02, 0.19, 0.01, 0.01, -0.0, 0.01, 0.0, 0.01, -0.0, -0.0, -0.01, 0.17, 0.01, 0.0, -0.0, 0.01, 0.0, 0.01, 0.01, -0.01, -0.01, 0.22], "structure": {"cell_A": [[5.89, 0.0, 0.0], [0.0, 8.33, 0.0], [0.0, 0.0, 35.84]], "symbols": "Fe Fe Fe Fe O O O O O O Fe Fe O O Fe Fe Fe Fe O O O O O O Fe Fe O O Fe Fe Fe Fe O O O O O O Fe Fe O O Fe Fe Fe Fe O O O O O O Fe Fe O O Sm Rh Sm Rh Sm Rh Sm Rh Sm Rh Sm Rh Sm Rh Sm Rh Sm Rh Sm Rh Sm Rh Sm Rh Sm Rh Sm Rh Sm Rh", "substrate_atoms": 56, "positions_from_the_learned_potential_A": [[2.95, 6.25, 6.96], [5.89, 4.17, 6.96], [1.47, 1.04, 6.96], [4.42, 1.04, 6.96], [4.36, 3.08, 6.96], [4.47, 7.33, 6.96], [1.53, 3.08, 6.96], [1.42, 7.33, 6.96], [2.95, 1.08, 8.38], [5.89, 1.0, 8.38], [0.0, 7.29, 8.43], [2.95, 3.12, 8.43], [2.95, 5.17, 8.49], [5.89, 5.25, 8.49], [5.89, 2.08, 9.91], [2.95, 0.0, 9.91], [4.42, 5.21, 9.91], [1.47, 5.21, 9.91], [1.42, 7.25, 9.91], [1.53, 3.16, 9.91], [4.47, 7.25, 9.91], [4.36, 3.16, 9.91], [0.0, 5.25, 11.32], [2.95, 5.17, 11.32], [2.95, 3.12, 11.38], [0.0, 7.29, 11.38], [5.89, 1.0, 11.43], [2.95, 1.08, 11.43], [2.95, 6.25, 12.85], [0.0, 4.17, 12.85], [1.47, 1.04, 12.85], [4.42, 1.04, 12.85], [4.36, 3.08, 12.85], [4.47, 7.33, 12.85], [1.53, 3.08, 12.85], [1.42, 7.33, 12.85], [2.95, 1.08, 14.27], [0.0, 1.0, 14.27], [0.0, 7.29, 14.32], [2.95, 3.12, 14.32], [2.95, 5.17, 14.38], [0.0, 5.25, 14.38], [0.0, 2.08, 15.8], [2.95, 0.0, 15.8], [4.42, 5.21, 15.8], [1.47, 5.21, 15.8], [1.42, 7.25, 15.8], [1.53, 3.16, 15.8], [4.47, 7.25, 15.8], [4.36, 3.16, 15.8], [0.0, 5.25, 17.21], [2.95, 5.17, 17.21], [2.95, 3.12, 17.27], [0.0, 7.29, 17.27], [0.0, 1.0, 17.32], [2.95, 1.08, 17.32], [4.44, 1.07, 28.88], [1.5, 1.06, 28.62], [0.51, 8.01, 26.41], [5.42, 2.45, 26.5], [4.44, 1.06, 24.02], [1.49, 1.06, 24.02], [0.58, 8.05, 21.64], [5.39, 2.47, 21.58], [4.43, 1.06, 19.11], [1.48, 1.08, 19.19], [0.51, 3.84, 28.88], [3.46, 3.84, 28.62], [2.47, 2.45, 26.41], [1.49, 5.23, 26.5], [0.51, 3.84, 24.02], [3.45, 3.84, 24.02], [2.41, 2.41, 21.65], [1.49, 5.23, 21.53], [0.31, 3.97, 19.04], [3.31, 3.67, 19.49], [2.47, 6.62, 28.88], [5.42, 6.61, 28.62], [4.44, 5.23, 26.41], [3.46, 8.0, 26.5], [2.47, 6.62, 24.02], [5.42, 6.62, 24.02], [4.43, 5.23, 21.7], [3.48, 7.98, 21.58], [2.66, 6.48, 19.03], [5.55, 6.78, 19.5]], "relaxed_positions_A": [[2.95, 6.25, 6.96], [5.89, 4.17, 6.96], [1.47, 1.04, 6.96], [4.42, 1.04, 6.96], [4.36, 3.08, 6.96], [4.47, 7.33, 6.96], [1.53, 3.08, 6.96], [1.42, 7.33, 6.96], [2.95, 1.08, 8.38], [5.89, 1.0, 8.38], [0.0, 7.29, 8.43], [2.95, 3.12, 8.43], [2.95, 5.17, 8.49], [5.89, 5.25, 8.49], [5.89, 2.08, 9.91], [2.95, 0.0, 9.91], [4.42, 5.21, 9.91], [1.47, 5.21, 9.91], [1.42, 7.25, 9.91], [1.53, 3.16, 9.91], [4.47, 7.25, 9.91], [4.36, 3.16, 9.91], [0.0, 5.25, 11.32], [2.95, 5.17, 11.32], [2.95, 3.12, 11.38], [0.0, 7.29, 11.38], [5.89, 1.0, 11.43], [2.95, 1.08, 11.43], [2.98, 6.24, 12.88], [-0.02, 4.14, 12.83], [1.46, 0.99, 12.82], [4.43, 1.01, 12.85], [4.35, 3.05, 12.83], [4.49, 7.34, 12.84], [1.52, 3.06, 12.86], [1.44, 7.31, 12.89], [2.95, 1.15, 14.26], [0.02, 0.95, 14.24], [0.05, 7.2, 14.46], [2.93, 3.14, 14.35], [2.95, 5.17, 14.45], [-0.07, 5.22, 14.33], [0.03, 2.12, 15.7], [3.02, 0.18, 15.83], [4.35, 5.18, 15.94], [1.41, 5.31, 15.68], [1.6, 7.33, 15.89], [1.53, 3.22, 15.86], [4.42, 7.28, 15.84], [4.36, 3.15, 15.82], [0.03, 5.46, 17.08], [2.88, 5.07, 17.59], [2.95, 3.01, 17.26], [0.05, 7.45, 17.15], [0.04, 0.97, 17.13], [3.09, 0.98, 17.62], [4.95, 1.62, 28.99], [2.01, 1.62, 28.74], [1.02, 8.56, 26.53], [5.93, 3.01, 26.61], [4.95, 1.62, 24.14], [2.0, 1.62, 24.14], [1.11, 8.55, 21.68], [5.9, 3.02, 21.59], [4.96, 1.53, 19.08], [1.88, 1.76, 19.38], [1.02, 4.4, 28.99], [3.97, 4.39, 28.74], [2.99, 3.01, 26.53], [2.0, 5.78, 26.61], [1.02, 4.4, 24.14], [3.97, 4.4, 24.14], [2.95, 3.02, 21.63], [1.96, 5.79, 21.57], [0.9, 4.53, 18.96], [4.0, 4.25, 19.38], [2.98, 7.18, 28.99], [5.93, 7.17, 28.74], [4.95, 5.79, 26.53], [3.97, 8.56, 26.61], [2.98, 7.17, 24.14], [5.93, 7.17, 24.14], [4.88, 5.79, 21.68], [4.0, 8.55, 21.65], [3.01, 7.14, 18.66], [5.93, 7.22, 19.59]], "largest_force_eV_per_A": 0.071}, "notes_on_the_results": {"known_limit": "Where our DFT code holds a lanthanide's 4f shell in the core, it uses pslibrary's PAW files with an added f projector. That projector was set by agreement with VASP, so a repeat in VASP isn't wholly independent. "}, "run_times": ["structure search with the learned potential PET-MAD and D3 (86 atoms): 119 s on 16 vCPUs (AMD EPYC).", "r²SCAN+rVV10 relaxation of a slab in our DFT code, 10 runs (30 to 86 atoms): 51 to 2,755 s each on 16 vCPUs (AMD EPYC, Intel Xeon).", "r²SCAN+rVV10 single point of a slab in our DFT code, 6 runs (30 to 86 atoms): 42 to 717 s each on 16 vCPUs (AMD EPYC, Intel Xeon).", "r²SCAN+rVV10 single point of a slab in our DFT code (86 atoms): 378 s on 60 vCPUs (Intel Xeon)."]}